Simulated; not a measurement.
{"formula": "AgCrZrS4", "space_group": "P2/m", "property": "electric field gradients and quadrupole couplings", "method": {"name": "r²SCAN", "program": "dft", "known_error": "In our tests on 74 crystals, none a known magnet or with a U, 83 quadrupole couplings lay typically 10% from the measured ones, but small ones can be far off, and in four salts with nearly degenerate d orbitals Fe's Mössbauer splittings were mostly 1.6 to 3 times too large."}, "notes": ["The gradients are for atoms at rest. Vzz is the tensor's principal value of largest size. A coupling is the size of eQVzz/h, for the isotope's tabulated quadrupole moment Q (Stone, IAEA, INDC(NDS)-0833, 2021). A site's number counts its element's sites in the structure's order.", "The gradients are those of the magnetic state, whose order, uneven filling of the orbitals or slight distortion can give a site a gradient or an asymmetry that the structure's symmetry forbids. Where it makes a site's atoms differ, the largest is given. An NQR line leaves out the hyperfine field of that order, which would split it.", "The remaining notes are on the crystal's structure and ground state.", "r²SCAN can choose the wrong magnetic order, or give one to a crystal that really has none."], "caution": "Some of these results are doubtful; see the notes after them.", "structure": {"cell": {"a": 6.148, "b": 3.624, "c": 12.825, "beta": 87.83}, "sites": [["Ag", "1a", 0, 0, 0], ["Ag", "1h", 0.5, 0.5, 0.5], ["Cr", "2m", 0.0293, 0, 0.7457], ["Zr", "2n", 0.5124, 0.5, 0.7536], ["S", "2m", 0.2932, 0, 0.3596], ["S", "2m", 0.3368, 0, 0.8664], ["S", "2n", 0.1329, 0.5, 0.1473], ["S", "2n", 0.1836, 0.5, 0.6392]], "relaxed_in": "r²SCAN", "starting_structure": "a calculated one from the Materials Project"}, "values": {"sites": {"Ag1": {"Vzz_1e21_V_per_m2": -2.94, "asymmetry": 0.33}, "Ag2": {"Vzz_1e21_V_per_m2": -7.42, "asymmetry": 0.55}, "Cr": {"Vzz_1e21_V_per_m2": 1.21, "asymmetry": 0.26, "isotope": "53Cr", "quadrupole_coupling_size_MHz": 4.37, "highest_NQR_line_MHz": 2.21}, "Zr": {"Vzz_1e21_V_per_m2": -1.54, "asymmetry": 0.82, "isotope": "91Zr", "quadrupole_coupling_size_MHz": 6.56, "highest_NQR_line_MHz": 1.79}, "S1": {"Vzz_1e21_V_per_m2": 4.62, "asymmetry": 0.32, "Vzz_axis": "towards a neighbouring Cr", "isotope": "33S", "quadrupole_coupling_size_MHz": 7.75, "highest_NQR_line_MHz": 3.94}, "S2": {"Vzz_1e21_V_per_m2": -4.2, "asymmetry": 0.96, "Vzz_axis": "along b", "isotope": "33S", "quadrupole_coupling_size_MHz": 7.05, "highest_NQR_line_MHz": 4.03}, "S3": {"Vzz_1e21_V_per_m2": -4.64, "asymmetry": 0.71, "Vzz_axis": "at 77° to its shortest bond (to Cr)", "isotope": "33S", "quadrupole_coupling_size_MHz": 7.79, "highest_NQR_line_MHz": 4.21}, "S4": {"Vzz_1e21_V_per_m2": -7.26, "asymmetry": 0.33, "Vzz_axis": "towards a neighbouring Zr", "isotope": "33S", "quadrupole_coupling_size_MHz": 12.2, "highest_NQR_line_MHz": 6.2}}}, "ground_state": {"method": "r²SCAN", "program": "dft", "energy_above_hull_meV_per_atom": 33, "magnetic_order": "antiferromagnetic"}, "notes_on_the_results": {"notes": ["By Löwdin's projections, S1's p orbital along the axis of Vzz holds 1.54 electrons, and the two across it 1.60 each on average; S3's p orbital along the axis of Vzz holds 1.63 electrons, and the two across it 1.58 each on average; S4's p orbital along the axis of Vzz holds 1.66 electrons, and the two across it 1.53 each on average. These counts move charge from anions to cations, so they compare only between sites with like neighbours, and to about 0.03 electron. In our tests an imbalance of under 0.2 electron followed the gradient poorly.", "Where the asymmetry is near 1, Vzz's sign and axis say little.", "The remaining notes are on the crystal's structure and ground state.", "Another structure of this formula, one from the Materials Project in space group Imma, lies 27 meV per atom below the crystal.", "Without a U, the gap in r²SCAN of a compound with moments on an open d shell can be several times too narrow."]}, "run_times": {"this_property": ["r²SCAN single point with electric field gradients (28 atoms, 72 k-points, spin-polarised): 36 s on 16 vCPUs (AMD EPYC).", "r²SCAN single point (28 atoms, 72 k-points, spin-polarised): 50 s on 16 vCPUs (AMD EPYC).", "Together these used 23 vCPU-minutes."]}}